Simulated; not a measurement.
{"formula": "Cs5Rb3F8", "space_group": "R-3m", "property": "effective masses", "method": {"name": "r²SCAN without spin–orbit coupling or phonons, as the bare bands' conductivity masses, averaged over each edge's carriers at 300 K", "program": "The DFT code and BoltzTraP2 26.3.1", "known_error": "In our tests against HSE06 with spin–orbit coupling, r²SCAN's mean masses were 8% off for the electrons of 12 semiconductors and 13% off for the holes of nine, which were mostly too light."}, "notes": ["A carrier's mass is the harmonic mean over directions.", "The distance to the next band is the least at one k-point, among the states within 0.1 eV of the edge.", "The remaining notes are on the crystal's structure and ground state.", "The gap of a halide in r²SCAN is typically 25 to 35% too narrow, by our tests."], "structure": {"cell": {"a": 8.305, "c": 20.379}, "sites": [["Cs", "3a", 0, 0, 0], ["Cs", "3b", 0, 0, 0.5], ["Cs", "9d", 0.5, 0, 0.5], ["Rb", "9e", 0.5, 0, 0], ["F", "6c", 0, 0, 0.2552], ["F", "18h", 0.1628, 0.8372, 0.5872]], "relaxed_in": "r²SCAN", "starting_structure": "a calculated one from the Alexandria database"}, "values": {"electron_mass_mₑ": 0.45, "electron_masses_by_direction_mₑ": {"in the ab plane": 0.44, "along c": 0.45}, "electron_density_of_states_mass_mₑ": 0.44, "effective_density_of_conduction_states_at_300_K_per_cm3": 7.4e+18, "conduction_bottom_at": "Γ", "distance_to_the_next_conduction_band_eV": 0.16, "hole_mass_mₑ": 2.4, "hole_masses_by_direction_mₑ": {"in the ab plane": 2.4, "along c": 2.4}, "hole_density_of_states_mass_mₑ": 12, "effective_density_of_valence_states_at_300_K_per_cm3": 1e+21, "valence_top_at": "Γ", "distance_to_the_next_valence_band_eV": 0.0}, "ground_state": {"method": "r²SCAN", "program": "dft", "energy_above_hull_meV_per_atom": 8, "magnetic_order": "none"}, "notes_on_the_results": {"notes": ["Three bands meet at the valence top, to within 5 meV."]}, "run_times": {"this_property": ["r²SCAN single point with band energies (16 atoms, 3×3×3 k-mesh, bands at 19 k-points): 15 s on 4 vCPUs (Intel Xeon).", "r²SCAN single point with band energies, 5 runs (16 atoms, 3×3×3 k-mesh): from 13 s (bands at 125 k-points) to 37 s (bands at 259 k-points) on 16 vCPUs (Intel Xeon), summing to 2.0 min.", "BoltzTraP2, band interpolation and Boltzmann transport (16 atoms, 16 bands, 633 irreducible k-points): 11 s on 4 vCPUs (AMD EPYC).", "Together these used 34 vCPU-minutes."]}}